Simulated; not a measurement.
{"formula": "BiIn2IrO8", "space_group": "Cmmm", "property": "refractive index and optical absorption", "method": {"name": "r²SCAN by independent particles, moved to HSE06's gap, without excitons, local fields, phonons or spin–orbit coupling", "program": "dft", "known_error": "We have no test on magnets, and in our tests on 54 other crystals with direct gaps over 1.2 eV, it missed the refractive index measured below the gap by 3% on average."}, "notes": ["Spin–orbit coupling, which is left out, may change the gap and this spectrum.", "The onsets share the error of HSE06's gap. In our one test on a magnet of a 4d or 5d metal HSE06's gap was about 2 eV wider than the measured one, and in 44 magnetic insulators of 3d metals it missed by 0.7 eV on average.", "The remaining notes are on the crystal's structure and ground state.", "The magnetic orders were compared without spin–orbit coupling, which is strong on Ir, and can change which is lowest.", "r²SCAN can choose the wrong magnetic order, or give one to a crystal that really has none."], "caution": "Some of these results are doubtful; see the notes after them.", "structure": {"cell": {"a": 6.732, "b": 6.913, "c": 6.536}, "sites": [["Bi", "2a", 0, 0, 0], ["In", "4l", 0, 0.5, 0.2564], ["Ir", "2d", 0, 0, 0.5], ["O", "4g", 0.3078, 0, 0], ["O", "4h", 0.2855, 0, 0.5], ["O", "8n", 0, 0.1839, 0.2697]], "relaxed_in": "r²SCAN", "starting_structure": "a calculated one from the Alexandria database"}, "values": {"refractive_index_at_long_wavelengths": 2.53, "electronic_permittivity": 6.42, "refractive_index_at_589_nm": 2.98, "refractive_index_at_589_nm_by_polarisation": {"along a": 3.11, "along b": 2.43, "along c": 3.32}, "birefringence_at_long_wavelengths": 0.578, "birefringence_at_589_nm": 0.9, "abbe_number": null, "onset_of_direct_absorption_at_1_per_μm_eV": 2.3, "onset_above_band_gap_eV": 0.39, "onset_of_direct_absorption_at_10_per_μm_eV": 2.34, "direct_absorption_at_589_nm_per_μm": 0.097, "efficiency_of_an_ideal_solar_cell_0.5_μm_thick_by_direct_absorption_percent": 14.1}, "ground_state": {"method": "r²SCAN", "program": "dft", "energy_above_hull_meV_per_atom": 8, "magnetic_order": "antiferromagnetic"}, "notes_on_the_results": {"notes": ["Every transition is moved up by 1.25 eV, which makes the least direct gap 1.93 eV, as in HSE06. That is also its band gap, to within 0.02 eV.", "The transition across r²SCAN's least direct gap is forbidden or nearly so: its Kane energy 2|p|²/m is under 0.01 eV. The first transition at that point whose mean Kane energy is 1 eV or more lies 1.93 eV higher.", "Direct absorption that is under 1 per μm, but can still matter in a thick piece, begins at the least direct gap of 1.93 eV.", "The polarisations' onsets lie close together: their spread, from where one reaches 1 per μm to where all do, is 0.02 eV.", "Up to 9 eV, the mean ε₂, smoothed, has peaks of 5.0 at 2.4 eV, 12 at 3.6 eV and 4.4 at 7.7 eV.", "Light of 589 nm lies above the direct gap, so the index there is the real part of a complex one, which we haven't tested and which can change fast with the wavelength. The mean index doesn't rise from 656 nm to 486, where it is 2.82 and 2.42, so it has no Abbe number.", "Sunlight (AM1.5G) offers 16.5 mA/cm² above the band gap of 1.92 eV, of which a film 500 nm thick on a mirror, with no reflection at its front, absorbs 9.6. With only the radiative loss of a perfect absorber with that gap, a film's efficiency would be 14.1%. That is as uncertain as the absorption near the edge.", "The shift exceeds the gap that it corrects, so the strength of the absorption near the edge is uncertain. Where that absorption is strong, the index is uncertain too, even at long wavelengths. In a magnet one shift for all transitions is crude, and those within an ion's own shell, which colour many such crystals, are missing. With Bi, spin–orbit coupling could lower the edge by anything from almost nothing to about 1.2 eV, depending on which states form it. If p, d or f levels of Bi and Ir form a band edge, spin–orbit coupling mixes them, which can brighten a weak or forbidden transition, though not one that parity forbids.", "The order of its spins splits polarisations that the given structure makes alike, so the spread of the onsets is unsure, and the birefringence may owe something to that order.", "The remaining notes are on the crystal's structure and ground state.", "Without a U, the gap in r²SCAN of a compound with moments on an open d shell can be several times too narrow."]}, "run_times": {"this_property": ["HSE06 single point with band energies (24 atoms, 30 k-points, bands at 6 k-points, spin-polarised): 87 s on 16 vCPUs (AMD EPYC).", "r²SCAN single point with independent-particle optics, 2 runs (24 atoms, 120 k-points, spin-polarised): 66 s (1 k-point for the optics, 41 empty bands) and 26 min (78 empty bands) on 16 vCPUs (AMD EPYC).", "Together these used 7.5 vCPU-hours."]}}